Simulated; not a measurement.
{"formula": "C15H15N3O5Zn", "space_group": "P-1", "property": "band gap", "method": {"name": "HSE06, without phonons or spin–orbit coupling, but for the values that name the coupling", "program": "dft", "known_error": "In our tests on 150 semiconductors to which it gave 1 to 4 eV, HSE06 missed the measured gap by 0.3 eV on average, and was up to about 1 eV too narrow in ionic ones."}, "notes": ["Coordinates of k are in the reciprocal axes of the conventional cell."], "caution": "The crystal's structure or ground state is in some doubt; see the notes after the results.", "values": {"band_gap_eV": 4.0, "gap_type": "indirect, but nearly direct", "valence_top_at": "zone-boundary point k = (0.5, 0, 0.5)", "conduction_bottom_at": "zone-boundary point k = (0, 0.5, 0)", "least_direct_gap_eV": 4.03, "least_direct_gap_at": "zone-boundary point k = (0.5, 0.5, 0.5)", "band_gap_with_spin_orbit_eV": 4.0}, "structure": {"cell": {"a": 7.419, "b": 8.636, "c": 11.591, "alpha": 85.49, "beta": 76.24, "gamma": 84.93}, "sites": [["N", "2i", 0.0109, 0.4918, 0.238], ["N", "2i", 0.2265, 0.7062, 0.4087], ["N", "2i", 0.4382, 0.3732, 0.867], ["H", "2i", 0.0262, 0.8142, 0.0556], ["H", "2i", 0.0451, 0.8979, 0.455], ["H", "2i", 0.1371, 0.2953, 0.7446], ["H", "2i", 0.1706, 0.2853, 0.205], ["H", "2i", 0.128, 0.952, 0.8488], ["H", "2i", 0.1545, 0.0479, 0.2634], ["H", "2i", 0.3196, 1.0198, 0.7429], ["H", "2i", 0.2643, 0.6454, 0.9249], ["H", "2i", 0.2881, 0.0704, 0.5511], ["H", "2i", 0.3601, 0.892, 0.8631], ["H", "2i", 0.4019, 0.4814, 0.8333], ["H", "2i", 0.4056, 0.1116, 0.4031], ["H", "2i", 0.4185, 0.525, 0.3482], ["H", "2i", 0.405, 0.9268, 0.1053], ["H", "2i", 0.4964, 0.169, 0.522], ["Zn", "2i", 0.1223, 0.6072, 0.5851], ["C", "2i", 0.0299, 0.3638, 0.8037], ["C", "2i", 0.0602, 0.6953, 0.0849], ["C", "2i", 0.139, 0.4006, 0.1681], ["C", "2i", 0.1541, 0.8497, 0.3847], ["C", "2i", 0.1926, 0.6005, 0.0121], ["C", "2i", 0.2308, 0.448, 0.0531], ["C", "2i", 0.2165, 0.9318, 0.2775], ["C", "2i", 0.2542, 0.307, 0.4915], ["C", "2i", 0.2679, 0.7833, 0.7266], ["C", "2i", 0.2704, 0.919, 0.8012], ["C", "2i", 0.3616, 0.3292, 0.9828], ["C", "2i", 0.3606, 0.6398, 0.3259], ["C", "2i", 0.3711, 0.1561, 0.4916], ["C", "2i", 0.3555, 0.8645, 0.1896], ["C", "2i", 0.4281, 0.7135, 0.2135], ["O", "2i", 0.1401, 0.3221, 0.4261], ["O", "2i", 0.16, 0.8036, 0.655], ["O", "2i", 0.276, 0.4084, 0.5594], ["O", "2i", 0.3657, 0.6602, 0.7375], ["O", "2i", 0.3931, 0.1999, 0.029]], "relaxed_in": "r²SCAN+rVV10", "starting_structure": "a measured one from the Crystallography Open Database"}, "ground_state": {"method": "r²SCAN+rVV10", "program": "dft", "energy_above_hull_meV_per_atom": 171, "band_gap_eV": 3.09, "magnetic_order": "none"}, "notes_on_the_results": {"notes": ["Spin–orbit coupling doesn't change the gap in r²SCAN on this structure, and so is taken not to change HSE06's.", "The remaining notes are on the crystal's structure and ground state.", "The crystal's relaxation moved far from the starting structure.", "Its volume ends 7% smaller and its cell's a ends 7% shorter than in the measured structure from which it began. The calculation leaves out thermal and zero-point expansion."]}, "run_times": {"this_property": ["HSE06 single point with band energies (78 atoms, 12 k-points, bands at 7 k-points): 40 s on 32 vCPUs (AMD EPYC).", "r²SCAN single point, 2 runs (78 atoms): 9 s (18 k-points) and 21 s (60 k-points) on 16 vCPUs (AMD EPYC).", "r²SCAN single point with band energies, 3 runs (78 atoms, 18 k-points): from 17 s (bands at 30 k-points) to 44 s (bands at 96 k-points) on 16 vCPUs (AMD EPYC), summing to 88 s.", "r²SCAN+SOC single point with band energies (78 atoms, 18 k-points, with a search for the band edges over many further k-points): 46 s on 16 vCPUs (AMD EPYC).", "Together these used 65 vCPU-minutes.", "Of these, the runs added for a study of the band edges with spin–orbit coupling (methods run: r²SCAN, r²SCAN+SOC) used 44 vCPU-minutes.", "A calculation may also rest on runs that weren't added for it."]}}